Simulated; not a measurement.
{"formula": "NaBa3Ir2O9", "space_group": "P6_3/mmc", "property": "band gap", "method": {"name": "HSE06, without phonons or spin–orbit coupling", "program": "dft", "known_error": "In our one test on a magnet of a 4d or 5d metal HSE06's gap was about 2 eV wider than the measured one, and in 44 magnetic insulators of 3d metals it missed by 0.7 eV on average."}, "notes": ["HSE06 with spin–orbit coupling isn't set up here for magnets.", "Spin–orbit coupling, which is left out, may change this gap.", "The remaining notes are on the crystal's structure and ground state.", "The ground state's two gaps alone don't show whether spin–orbit coupling has inverted the bands.", "The magnetic orders were compared without spin–orbit coupling, which is strong on Ir, and can change which is lowest.", "r²SCAN can choose the wrong magnetic order, or give one to a crystal that really has none."], "caution": "Some of these results are doubtful; see the notes after them.", "structure": {"cell": {"a": 5.9, "c": 14.389}, "sites": [["Na", "2a", 0, 0, 0], ["Ba", "2b", 0, 0, 0.25], ["Ba", "4f", "1/3", "2/3", 0.0888], ["Ir", "4f", "1/3", "2/3", 0.6594], ["O", "6h", 0.5111, 0.0222, 0.25], ["O", "12k", 0.1784, 0.3568, 0.5894]], "relaxed_in": "r²SCAN", "starting_structure": "a measured one from the Crystallography Open Database"}, "values": {"band_gap_eV": 1.06, "gap_type": "indirect", "valence_top_at": "K", "conduction_bottom_at": "M", "least_direct_gap_eV": 1.15, "least_direct_gap_at": "M", "band_gap_with_spin_orbit_eV": null}, "ground_state": {"method": "r²SCAN", "program": "dft", "energy_above_hull_meV_per_atom": 0, "band_gap_eV": 0.33, "band_gap_with_spin_orbit_eV": 0.2, "magnetic_order": "antiferromagnetic", "kind_of_order_is_decided_in_this_method": false}, "notes_on_the_results": {"notes": ["HSE06 can hold up moments and open a false gap in a compound of a 4d or 5d metal that is really a metal, as many ruthenates and molybdates are.", "The remaining notes are on the crystal's structure and ground state.", "The magnetic order is undecided, since the states that were compared may fill their orbitals differently.", "Against the structure on which the magnetic orders were first compared, the lowest one's relaxation shifts atoms by up to 0.06 Å."]}, "run_times": {"this_property": ["HSE06 single point with band energies (30 atoms, 32 k-points, bands at 3 k-points, spin-polarised): 2.2 min on 16 vCPUs (AMD EPYC)."]}}